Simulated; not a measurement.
{"formula": "Nb3Au", "space_group": "Pm-3n", "property": "the elastic constants, and the bulk, shear and Young's moduli, in a hybrid", "method": {"name": "small strains in a hybrid, starting from the crystal as relaxed in r²SCANh", "program": "dft", "run_in": "r²SCANh", "in_general": "The crystal is strained slightly along each independent direction, in the hybrid that relaxed it and its own magnetic order. Each cell's atoms are relaxed on a coarse k-mesh, and r²SCAN's change of stress on a fine one corrects for that, except in a magnetic or correlated insulator, or where a strain nearly closes r²SCAN's gap. The moduli are Hill's means at 0 K. The DFT code relaxes the crystal and each strained cell's atoms, and gives the stresses. Our own scripts combine them and fit the constants.", "caveats": ["Those differ slightly, which adds to the error of any difference between the runs, and can by itself fail a check."]}, "caution": "Some of these results are doubtful; see the notes after them.", "values": {"bulk_modulus_in_GPa": 195, "shear_modulus_in_GPa": 74, "Young's_modulus_in_GPa": 197}, "structure": {"cell": {"a": 5.214}, "sites": [["Nb", "6c", 0.25, 0, 0.5], ["Au", "2a", 0, 0, 0]], "relaxed_in": "r²SCANh", "starting_structure": "a measured one from the Crystallography Open Database"}, "notes_on_the_results": {"notes": ["The DFT code strained the relaxed crystal in r²SCANh. Its largest moment is 0.29 μB. Its stresses are corrected for a coarse k-mesh by runs of r²SCAN. r²SCAN has next to no gap there, so that correction is rough. With unscreened exchange a metal's shear constants may be further off.", "Elastic constants in GPa (atoms relaxed under strains of about 2%): C₁₁ = 350, C₁₂ = 117, C₄₄ = 54.0.", "A polycrystal, by Hill's mean: bulk modulus 195 GPa, shear modulus 73.8 GPa, Young's modulus 197 GPa, Poisson's ratio 0.33.", "With 125 k-points on the coarse mesh in place of 54, the bulk and shear moduli are 196 and 71.9 GPa, and single strains' stiffnesses move by up to 3%.", "Held at the hybrid's lattice and not its own, and with its atoms relaxed, r²SCAN gives a bulk modulus of 189 GPa and a shear modulus of 66.8 GPa."], "on_the_method": {"caveats": ["The DFT code strained the relaxed crystal in r²SCANh. Its largest moment is 0.29 μB. Its stresses are corrected for a coarse k-mesh by runs of r²SCAN.", "r²SCAN has next to no gap there, so that correction is rough. With unscreened exchange a metal's shear constants may be further off.", "With 125 k-points on the coarse mesh in place of 54, the bulk and shear moduli are 196 and 71.9 GPa, and single strains' stiffnesses move by up to 3%."]}}, "run_times": {"this_calculation": ["r²SCAN relaxation in a fixed cell for the elastic constants, 6 runs (8 atoms, 13×13×13 k-mesh, spin-polarised): from 26 s (1 step) to 5.0 min (5 steps) on 16 vCPUs, summing to 17 min.", "r²SCANh relaxation in a fixed cell for the elastic constants, 3 runs (8 atoms, 54 k-points, spin-polarised): from 97 s (1 step) to 7.4 min (4 steps) on 16 vCPUs, summing to 12 min.", "r²SCAN single point for the elastic constants, 10 runs (8 atoms, spin-polarised): from 8 s (54 k-points) to 22 s (5×5×5 k-mesh) on 4 vCPUs (Intel Xeon), summing to 2.5 min.", "r²SCAN single point for the elastic constants, 3 runs (8 atoms, 13×13×13 k-mesh, spin-polarised): 27 s to 2.5 min each on 16 vCPUs, summing to 4.0 min.", "r²SCANh single point for the elastic constants, 2 runs (8 atoms, 5×5×5 k-mesh, spin-polarised): 5.0 min each on 16 vCPUs (Intel Xeon).", "Together these used 12 vCPU-hours."]}}